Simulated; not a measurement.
{"formula": "Ti3Pt4As4", "space_group": "I-42m", "property": "effective masses", "method": {"name": "r²SCAN without spin–orbit coupling or phonons, as the bare bands' conductivity masses, averaged over each edge's carriers at 300 K", "program": "The DFT code and BoltzTraP2 26.3.1", "known_error": "In our tests against HSE06 with spin–orbit coupling, r²SCAN's mean masses were 8% off for the electrons of 12 semiconductors and 13% off for the holes of nine, which were mostly too light."}, "notes": ["A carrier's mass is the harmonic mean over directions.", "The distance to the next band is the least at one k-point, among the states within 0.1 eV of the edge.", "Spin–orbit coupling on its heavy atoms can change the masses markedly.", "Coordinates of k are in the reciprocal axes of the conventional cell.", "The remaining notes are on the crystal's structure and ground state.", "With spin–orbit coupling a gap in r²SCAN is usually too narrow, so it needn't be nearer the real one than the gap without."], "structure": {"cell": {"a": 5.975, "c": 11.645}, "sites": [["Ti", "2a", 0, 0, 0], ["Ti", "4d", 0, 0.5, 0.25], ["Pt", "8i", 0.2378, 0.2378, 0.1302], ["As", "4c", 0, 0.5, 0], ["As", "4e", 0, 0, 0.2624]], "relaxed_in": "r²SCAN", "starting_structure": "a calculated one from the Open Quantum Materials Database"}, "values": {"electron_mass_mₑ": 0.81, "electron_masses_by_direction_mₑ": {"in the ab plane": 0.8, "along c": 0.84}, "electron_density_of_states_mass_mₑ": 1.1, "effective_density_of_conduction_states_at_300_K_per_cm3": 3e+19, "conduction_bottom_at": "zone-boundary point k = (0, 0, 1)", "distance_to_the_next_conduction_band_eV": 0.0, "hole_mass_mₑ": 0.95, "hole_masses_by_direction_mₑ": {"in the ab plane": 0.92, "along c": 0.99}, "hole_density_of_states_mass_mₑ": 1.0, "effective_density_of_valence_states_at_300_K_per_cm3": 2.7e+19, "valence_top_at": "Γ", "distance_to_the_next_valence_band_eV": 0.03}, "ground_state": {"method": "r²SCAN", "program": "dft", "energy_above_hull_meV_per_atom": 46, "magnetic_order": "none"}, "notes_on_the_results": {"notes": ["The remaining notes are on the crystal's structure and ground state.", "At its size, the gap in r²SCAN is typically 20 to 40% too narrow, by our tests, and can be under half the real one."]}, "run_times": {"this_property": ["r²SCAN single point with band energies (11 atoms, 147 k-points, bands at 30 k-points): 19 s on 4 vCPUs (AMD EPYC).", "r²SCAN single point with band energies, 5 runs (11 atoms, 147 k-points): from 21 s (bands at 164 k-points) to 39 s (bands at 320 k-points) on 16 vCPUs (AMD EPYC), summing to 2.4 min.", "BoltzTraP2, band interpolation and Boltzmann transport (11 atoms, 9 bands, 592 irreducible k-points): 15 s on 4 vCPUs (Intel Xeon).", "Together these used 41 vCPU-minutes."]}}